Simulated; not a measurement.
{"material": "amorphous SiO₂/largely crystalline HfO₂ with an oxide layer of 75% La and 25% Dy", "family": "dipole layers between amorphous silica and largely crystalline hafnia", "design": {"dopant": "La", "codopant": "Dy", "share": 25}, "added_cations_1e14_per_cm2": {"Dy": 1.81, "La": 5.44}, "method": "Learned potentials made this structure. NEP89 quenched the two films, and PET-MAD relaxed them, and then, with every mass set to 25 u, melted the middle of the stack at 5000 K, held it at 3200 K for 4.5 ps, cooled it to 1400 K in 9 ps and then to 100 K, and relaxed it. r²SCAN in our DFT code at 500 eV (PAW, Γ point, dipole correction) then relaxed it for up to 12 steps, towards 0.12 eV/Å. Atoms tagged 0 stayed where the potentials put them, and those tagged 2 moved as one body. The undoped stacks' and crystalline oxides' values were calculated beforehand in our DFT code, with the same PAW files. A threshold shift is the vacuum step of a blank, which is the same stack with a layer of HfO₂, less this stack's. The learned potential is poor for open 4f shells, so it melted Y in place of Dy, and only the DFT relaxation tells the two apart. There Dy is trivalent, with its 4f electrons held in the core, so their levels are left out of the gap.", "check_against_measurements": "This method missed its check: for six elements, differences between mean shifts were 0.32 V off, where 0.25 was allowed and predicting no change gives 0.44. That supports a large change's direction, and not its size. The other quantities are unchecked. Measured with Dy alone, in other stacks: about −0.25 V from a 1 nm cap, of which an unknown share reached the interface (Van Elshocht et al., Journal of Vacuum Science and Technology B 27, 209, 2009).", "limits": "There is no silicon channel, gate metal or fixed charge, and the layer was put at the interface by hand. The potentials have no explicit long-range electrostatics. PET-MAD's energies favour large dipoles more than r²SCAN's do, so it probably exaggerates differences between layers. The slab's free faces can set its gap. The melt's height is fixed by an assumed volume for each oxide, which the added thickness mostly repeats.", "note": "This is one small glass. Its step scatters from glass to glass by 0.6 to 1.2 V, depending on the layer, so only the mean of many is a prediction. A state's shares are as our DFT code divides it among the atoms, and another division would give other shares.", "caution": "Some of these results are doubtful; see the notes after them.", "zero_of_the_shifts": "The blank only adds HfO₂ to HfO₂, which should shift nothing, yet its vacuum step lies 0.26 ± 0.05 V from that of the stack with no layer, for an unknown cause. So the zero of these shifts is unsure by about that much, and those from the blank were mostly more negative than the measured ones.", "threshold_shift_of_all_cells_V": {"mean": -0.62, "standard_error": 0.06, "cells": 127, "mean_from_the_stack_with_no_layer": -0.359}, "r2SCAN": {"vacuum_step_hafnia_less_silica_eV": -0.678, "slab_gap_eV": 4.403, "highest_filled_state_shares": {"Si": 0.0, "O": 0.95, "Hf": 0.04, "La": 0.01, "Dy": 0.0}, "lowest_empty_state_shares": {"Si": 0.03, "O": 0.51, "Hf": 0.38, "La": 0.07, "Dy": 0.02}, "threshold_shift_V": -1.175, "largest_force_left_eV_per_angstrom": 0.406, "dopants": {"Dy": {"effective_coordination_number": 6.22, "oxygen_bond_angstrom": 2.287, "share_of_its_oxygens_on_Si": 0.17, "share_of_its_oxygens_on_Hf": 0.67}, "La": {"effective_coordination_number": 4.91, "oxygen_bond_angstrom": 2.403, "share_of_its_oxygens_on_Si": 0.32, "share_of_its_oxygens_on_Hf": 0.6}}, "Si_O_Si_bridges": 44, "oxygens_on_one_Si": 8, "O_O_bonds": 0}, "structure_from_the_learned_potentials": {"cell_angstrom": [10.5, 10.5, 29.0], "elements": "Si Si Si O O O O O Si O O O O O O O O O Si O Si O O O Si O O O O O Si O Si O O Si Si O Si Si Si O O O Si O O O Si O O Si O Si Si O O O O O O O O Si O O O Si Si O Si Si Hf O O Hf Hf O Hf O O O O O O Hf O Hf O Hf Hf O O Hf Hf O O O O Hf O O Hf O O O O Hf Hf Hf O Hf O O O O O Hf O O O O O Hf O Hf Hf O Hf O O O Hf O Hf O O O O O Hf O O O La La O O O La La Dy O O O O O O La O La O O Dy", "tags": "10100011001001011011010010101011010110001111011001101101000110010101100012212221222112122222121212221112112111221111212111212122111122222121112111111111111111111111", "positions_angstrom": [[6.121, 7.712, 11.111], [5.356, 6.507, 5.658], [5.506, 1.712, 8.976], [4.18, 5.397, 5.497], [1.628, 4.806, 5.425], [1.114, 8.47, 7.592], [5.092, 2.691, 10.175], [4.421, 4.006, 12.432], [8.049, 5.33, 5.87], [6.78, 2.412, 8.323], [9.036, 1.452, 13.581], [6.089, 2.103, 5.806], [2.906, 4.525, 7.721], [0.364, 2.024, 10.299], [0.042, 10.028, 5.793], [8.196, 4.61, 12.105], [9.32, 4.243, 14.518], [6.75, 5.894, 5.064], [2.97, 5.585, 8.997], [6.627, 9.214, 11.591], [1.043, 8.726, 6.0], [5.434, 7.926, 9.642], [2.514, 9.02, 5.44], [9.442, 9.755, 8.126], [0.955, 0.897, 9.262], [4.476, 9.098, 7.344], [4.395, 0.232, 11.745], [7.927, 3.803, 6.378], [2.026, 1.612, 12.214], [8.487, 1.21, 6.575], [8.653, 5.732, 11.043], [2.52, 0.692, 9.792], [0.017, 8.71, 8.75], [10.065, 6.359, 11.547], [3.513, 2.834, 5.784], [1.438, 2.834, 11.273], [7.447, 1.578, 13.48], [0.571, 7.324, 5.339], [4.574, 1.642, 6.157], [4.758, 7.742, 8.178], [4.192, 3.846, 10.863], [2.128, 9.548, 12.031], [5.973, 0.333, 9.67], [6.938, 0.56, 14.648], [0.358, 5.767, 5.778], [0.807, 4.134, 11.954], [0.5, 9.849, 9.845], [5.62, 6.753, 7.24], [9.351, 6.058, 8.304], [1.647, 5.768, 9.959], [8.88, 5.106, 9.534], [4.083, 9.208, 5.763], [4.256, 5.204, 9.951], [1.079, 5.735, 11.533], [9.804, 0.37, 6.997], [9.738, 7.403, 9.143], [4.896, 7.964, 5.039], [0.142, 5.61, 7.399], [4.504, 1.344, 7.762], [6.836, 1.226, 12.035], [2.694, 3.338, 10.425], [0.369, 1.413, 7.702], [4.37, 0.25, 5.339], [7.965, 4.46, 13.71], [9.456, 5.36, 5.043], [2.012, 6.492, 12.558], [3.315, 7.041, 8.344], [2.814, 0.357, 11.418], [5.949, 0.137, 11.261], [8.207, 6.273, 7.19], [3.06, 4.377, 6.098], [7.349, 2.369, 6.786], [6.289, 2.568, 18.486], [9.871, 5.112, 23.905], [6.375, 7.919, 23.96], [8.225, 10.359, 19.763], [1.125, 9.07, 23.529], [9.873, 10.362, 23.906], [8.122, 3.82, 23.534], [6.578, 9.202, 19.466], [1.123, 7.6, 22.139], [1.122, 5.076, 21.947], [2.872, 5.113, 23.901], [4.311, 3.23, 19.242], [1.757, 4.764, 16.264], [2.873, 1.237, 22.431], [2.995, 0.83, 20.232], [8.125, 9.069, 23.534], [6.37, 2.67, 23.961], [6.372, 1.233, 22.436], [1.123, 3.82, 23.529], [8.121, 2.349, 22.147], [9.663, 9.047, 19.196], [2.874, 6.486, 22.431], [8.003, 5.311, 19.633], [4.632, 10.326, 21.948], [3.527, 10.172, 14.774], [2.874, 7.923, 23.956], [4.628, 5.077, 21.949], [4.624, 3.82, 23.531], [9.87, 4.64, 18.301], [2.806, 5.98, 20.339], [1.994, 10.434, 16.014], [8.124, 7.599, 22.145], [6.981, 5.599, 14.339], [8.014, 6.774, 18.193], [8.122, 5.073, 21.951], [10.318, 4.524, 16.213], [9.615, 7.704, 17.558], [2.512, 6.54, 16.758], [4.626, 7.601, 22.143], [9.871, 1.234, 22.434], [2.001, 8.421, 16.282], [6.292, 4.632, 18.551], [0.427, 0.132, 14.921], [6.452, 1.18, 20.301], [8.122, 10.324, 21.951], [2.822, 1.942, 18.486], [6.372, 5.11, 23.908], [9.828, 1.136, 20.276], [8.766, 9.045, 16.404], [10.011, 2.486, 16.744], [1.122, 10.326, 21.947], [9.798, 2.506, 18.738], [9.876, 7.922, 23.957], [4.856, 10.258, 19.878], [4.627, 9.07, 23.532], [1.121, 2.349, 22.14], [0.984, 5.295, 19.693], [6.987, 3.114, 13.827], [3.982, 6.065, 18.027], [9.818, 6.168, 20.364], [6.374, 6.484, 22.435], [4.624, 2.351, 22.142], [9.872, 6.485, 22.433], [6.374, 10.36, 23.91], [2.874, 10.363, 23.9], [8.111, 3.287, 19.49], [2.871, 2.672, 23.955], [6.278, 6.285, 20.34], [4.609, 5.139, 19.741], [9.985, 6.463, 16.075], [9.874, 2.672, 23.958], [3.802, 8.784, 19.135], [7.376, 8.08, 14.458], [3.358, 8.06, 13.539], [3.062, 1.693, 16.495], [1.088, 6.89, 18.397], [7.476, 6.838, 10.972], [4.89, 4.428, 14.616], [10.351, 10.232, 12.601], [5.135, 0.572, 15.982], [3.873, 6.386, 15.234], [4.839, 0.89, 18.224], [1.322, 3.252, 19.168], [1.445, 0.391, 18.029], [5.992, 2.625, 16.545], [8.165, 1.09, 18.112], [5.789, 7.676, 17.911], [5.816, 8.925, 16.092], [1.498, 9.304, 19.728], [5.238, 7.287, 12.38], [9.002, 8.827, 13.378], [9.006, 0.68, 15.854]]}, "structure_after_r2SCAN": {"cell_angstrom": [10.5, 10.5, 29.0], "elements": "Si Si Si O O O O O Si O O O O O O O O O Si O Si O O O Si O O O O O Si O Si O O Si Si O Si Si Si O O O Si O O O Si O O Si O Si Si O O O O O O O O Si O O O Si Si O Si Si Hf O O Hf Hf O Hf O O O O O O Hf O Hf O Hf Hf O O Hf Hf O O O O Hf O O Hf O O O O Hf Hf Hf O Hf O O O O O Hf O O O O O Hf O Hf Hf O Hf O O O Hf O Hf O O O O O Hf O O O La La O O O La La Dy O O O O O O La O La O O Dy", "tags": "10100011001001011011010010101011010110001111011001101101000110010101100012212221222112122222121212221112112111221111212111212122111122222121112111111111111111111111", "positions_angstrom": [[6.17, 7.679, 11.021], [5.356, 6.507, 5.658], [5.507, 1.708, 8.969], [4.18, 5.397, 5.497], [1.628, 4.806, 5.425], [1.114, 8.47, 7.592], [5.118, 2.68, 10.176], [4.36, 3.905, 12.447], [8.049, 5.33, 5.87], [6.78, 2.412, 8.323], [9.116, 1.32, 13.454], [6.089, 2.103, 5.806], [2.906, 4.525, 7.721], [0.371, 1.96, 10.279], [0.042, 10.028, 5.793], [8.033, 4.594, 12.087], [9.258, 4.128, 14.405], [6.75, 5.894, 5.064], [2.964, 5.575, 9.001], [6.647, 9.176, 11.511], [1.043, 8.726, 6.0], [5.459, 7.921, 9.602], [2.514, 9.02, 5.44], [9.442, 9.755, 8.126], [0.993, 0.878, 9.228], [4.476, 9.098, 7.344], [4.461, 0.273, 11.684], [7.927, 3.803, 6.378], [2.038, 1.488, 12.168], [8.487, 1.21, 6.575], [8.616, 5.637, 11.013], [2.556, 0.657, 9.731], [0.017, 8.71, 8.75], [10.026, 6.232, 11.541], [3.513, 2.834, 5.784], [1.459, 2.735, 11.255], [7.529, 1.422, 13.347], [0.571, 7.324, 5.339], [4.574, 1.642, 6.157], [4.758, 7.742, 8.178], [4.179, 3.798, 10.872], [2.232, 9.405, 11.869], [5.977, 0.292, 9.582], [6.965, 0.299, 14.383], [0.358, 5.767, 5.778], [0.787, 4.013, 11.936], [0.521, 9.84, 9.818], [5.62, 6.753, 7.24], [9.351, 6.058, 8.304], [1.612, 5.697, 9.931], [8.867, 5.06, 9.494], [4.083, 9.208, 5.763], [4.228, 5.176, 9.975], [1.037, 5.607, 11.5], [9.804, 0.37, 6.997], [9.745, 7.398, 9.147], [4.896, 7.964, 5.039], [0.142, 5.61, 7.399], [4.504, 1.344, 7.762], [6.983, 1.179, 11.846], [2.698, 3.269, 10.409], [0.369, 1.413, 7.702], [4.37, 0.25, 5.339], [7.843, 4.302, 13.696], [9.456, 5.36, 5.043], [1.948, 6.353, 12.534], [3.315, 7.041, 8.344], [2.876, 0.262, 11.353], [5.997, 0.114, 11.175], [8.207, 6.273, 7.19], [3.06, 4.377, 6.098], [7.349, 2.369, 6.786], [6.372, 1.992, 18.174], [9.941, 4.444, 23.539], [6.445, 7.251, 23.594], [8.288, 9.759, 19.364], [1.195, 8.402, 23.163], [9.943, 9.694, 23.54], [8.192, 3.151, 23.168], [6.667, 8.573, 18.971], [1.193, 6.932, 21.772], [1.192, 4.408, 21.581], [2.942, 4.444, 23.534], [4.422, 2.638, 19.0], [2.088, 4.099, 15.797], [2.943, 0.568, 22.064], [3.095, 0.169, 19.896], [8.195, 8.401, 23.167], [6.44, 2.001, 23.595], [6.442, 0.565, 22.07], [1.192, 3.152, 23.162], [8.191, 1.68, 21.781], [9.731, 8.441, 18.766], [2.944, 5.818, 22.064], [8.052, 4.713, 19.255], [4.701, 9.657, 21.582], [3.525, 9.882, 14.497], [2.944, 7.254, 23.59], [4.698, 4.408, 21.583], [4.693, 3.152, 23.165], [10.119, 4.048, 17.864], [2.889, 5.371, 20.015], [2.03, 10.058, 15.801], [8.194, 6.931, 21.778], [6.857, 5.354, 14.438], [8.101, 6.074, 17.73], [8.192, 4.405, 21.584], [10.612, 3.889, 15.853], [9.701, 7.065, 17.235], [2.372, 6.078, 16.431], [4.696, 6.932, 21.776], [9.941, 0.566, 22.067], [2.101, 8.076, 16.071], [6.354, 4.038, 18.216], [0.543, -0.244, 14.634], [6.56, 0.532, 19.934], [8.192, 9.656, 21.585], [2.928, 1.412, 18.273], [6.442, 4.442, 23.541], [9.879, 0.518, 19.899], [8.785, 8.309, 16.058], [10.137, 1.895, 16.328], [1.191, 9.657, 21.58], [9.952, 1.873, 18.321], [9.946, 7.253, 23.59], [4.964, 9.594, 19.491], [4.697, 8.402, 23.165], [1.191, 1.681, 21.773], [1.072, 4.702, 19.385], [6.966, 2.905, 13.752], [3.97, 5.424, 17.651], [9.862, 5.528, 19.99], [6.444, 5.815, 22.068], [4.694, 1.682, 21.775], [9.942, 5.817, 22.066], [6.444, 9.692, 23.543], [2.944, 9.694, 23.533], [8.263, 2.713, 19.041], [2.941, 2.004, 23.588], [6.355, 5.7, 19.966], [4.673, 4.58, 19.375], [10.779, 5.94, 15.92], [9.943, 2.003, 23.592], [3.897, 8.182, 18.678], [7.235, 7.794, 14.018], [3.411, 7.798, 13.456], [3.141, 1.265, 16.288], [1.225, 6.403, 18.245], [7.557, 6.858, 10.899], [4.676, 3.947, 14.757], [10.408, 10.106, 12.393], [5.161, 0.149, 15.685], [3.919, 6.082, 15.085], [4.937, 0.316, 17.905], [1.424, 2.666, 18.896], [1.393, -0.005, 17.772], [5.954, 2.168, 16.279], [8.257, 0.473, 17.704], [5.803, 7.034, 17.378], [5.798, 8.496, 15.658], [1.566, 8.712, 19.334], [5.364, 7.173, 12.296], [8.95, 8.998, 13.462], [9.037, -0.01, 15.468]]}, "notes_on_the_results": {"known_limit": "Where our DFT code holds a lanthanide's 4f shell in the core, it uses pslibrary's PAW files with an added f projector. That projector was set by agreement with VASP, so a repeat in VASP isn't wholly independent. "}, "run_times": ["melt and quench of 2 cells with the learned potential PET-MAD, 64 runs (164 atoms): 2,838 to 6,521 s each on 4 vCPUs (AMD EPYC, Intel Xeon).", "r²SCAN relaxation in our DFT code, 127 runs (164 atoms): 148 to 838 s each on 16 vCPUs (AMD EPYC, Intel Xeon).", "HSE06 single point in our DFT code, 4 runs (164 atoms): 502 to 893 s each on 16 vCPUs (AMD EPYC, Intel Xeon)."]}